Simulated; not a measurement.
{"formula": "Sr5Al5Bi", "space_group": "P-6m2", "property": "phonon-limited electrical resistivity", "method": {"name": "An attempt at harmonic phonons and their coupling to the electrons by linear response in PBEsol, with spin–orbit coupling, and then at the Boltzmann equation, whose result our own script scales to the converged plasma energy", "program": "dft"}, "notes": ["The second relaxation has no spin–orbit coupling.", "It's in PBEsol since we don't run r²SCAN's linear response with spin–orbit coupling."], "caution": "Some of these results are doubtful; see the notes after them.", "structure": {"cell": {"a": 5.848, "c": 10.85}, "sites": [["Sr", "1a", 0, 0, 0], ["Sr", "2h", "1/3", "2/3", 0.3284], ["Sr", "2i", "2/3", "1/3", 0.2109], ["Al", "2g", 0, 0, 0.3085], ["Al", "3k", 0.8266, 0.1734, 0.5], ["Bi", "1c", "1/3", "2/3", 0]], "relaxed_in": "r²SCAN", "starting_structure": "a calculated one, made by putting other elements into a structure from the Materials Project or the Crystallography Open Database and relaxing it with the learned potential PET-OMat"}, "values": {"resistivity_300K_microohm_cm": null}, "ground_state": {"method": "r²SCAN", "program": "dft", "energy_above_hull_meV_per_atom": 9, "magnetic_order": "none"}, "notes_on_the_results": {"notes": ["No value is given. It is a semimetal or a poor metal, with a plasma energy of 1.0 eV in PBEsol, whose few carriers depend too much on the functional and the mesh.", "The run's numbers follow all the same. They may be far off.", "The DFT code relaxed the crystal again in PBEsol, where its volume is 3.3% smaller. Linear response gave its harmonic phonons and their coupling to the electrons, with spin–orbit coupling, on a mesh that stands for a supercell 12 Å wide. The electrons' smearing of 0.4 eV, with which the phonons were calculated, can hide a weak charge-density wave. For the sums over the Fermi surface, the phonons and their coupling were interpolated onto a much denser mesh.", "By the Boltzmann equation, phonons give a perfect crystal 79.0 μΩ cm at 300 K, as the inverse of its mean conductivity. It is 71.1 in the plane of a and b, and 102 along c.", "Carriers, in PBEsol: a plasma energy of 1.01 eV, 0.10 states per eV per atom at the Fermi level, and a root mean square speed of 0.32 × 10⁶ m/s. The plasma energy is a root mean square over directions. It is 1.04 in the plane of a and b, and 0.942 along c.", "Scattering: λ = 0.07, and λ_tr = 0.07 with each collision counted by how much it turns the current. Half of λ_tr comes from phonons under 12.7 meV. The lifetime, by Drude's formula, is 60.9 fs.", "In μΩ cm, the resistivity is 1207 λ_tr over the square of the plasma energy in eV, times 0.96 for how fully 300 K excites the phonons, and times 1.04 for the rest: the current favours the states that scatter least, and the bands change within kT of the Fermi level. With only the temperature and the phonons' excitation changed, as in Ziman's formula, it rises by 0.359% per K at 300 K, and falls to 13.9 μΩ cm at 77 K, where that formula errs high. Half of the resistivity at 77 K comes from phonons under 9.4 meV.", "The mean free path, weighted by the current, is 26.8 nm. A square wire 8 nm wide along a, the best of three directions at right angles, would have 237 μΩ cm, if its walls scatter every electron diffusely. Wires in other directions may differ: in our two tests on cubic metals, they gave up to 7% more in NiAl, and about twice as much in ReO₃.", "By Drude's formula, the resistivity is scaled from the plasma energy on the Fermi surface's mesh to the converged one. The mean free path isn't scaled, and its change with the mesh isn't given. With an eighth of the points on the mesh for the Fermi surface, the resistivity comes out 2% higher, and changes by up to 2% along single directions, and the wire's differs by under 1%. The full mesh's density of states is within 3% of the converged one. The phonons' own mesh wasn't refined."], "on_the_method": {"known_error": "In our tests on 16 heavy metals it gave 0.6 to 1.3 times the measured resistivities, and typically 0.85 times. Those runs had passed the checks that this one failed."}}, "run_times": {"this_property": ["PBEsol single point, 2 runs (11 atoms): 10 s (48 k-points) and 21 s (405 k-points) on 4 vCPUs (Intel Xeon).", "PBEsol relaxation (11 atoms, 196 k-points, 5 steps): 30 s on 4 vCPUs (Intel Xeon).", "PBEsol+SOC DFPT electron–phonon coupling with its ground state, Boltzmann resistivity and Eliashberg equations (11 atoms, 6×6×6 k-mesh, 2×2×2 q-mesh, 14×14×14 fine k- and q-mesh): 62 min on 60 vCPUs (Intel Xeon).", "Together these used 62 vCPU-hours."]}}